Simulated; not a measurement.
{"formula": "GdAs", "space_group": "Fm-3m", "property": "relaxed structure and ground state", "method": {"name": "B3LYP", "program": "dft", "in_general": "The crystal is relaxed with density functional theory in a plane-wave PAW code, using B3LYP, a hybrid functional that was fitted to molecules, with a fifth of exact exchange, with spin. DFT starts from a learned potential's guess (PET-MAD or PET-OMat) where that lies near the starting structure, and from the starting structure too where the guess goes far. A few collinear magnetic orders are tried wherever a moment survives, and the relaxation keeps the starting symmetry unless such an order lowers it. All this is at 0 K, for perfectly ordered crystals, without zero-point energy, spin–orbit coupling, a Hubbard U or long-range dispersion forces. Here r²SCAN relaxes each crystal first and searches its magnetic orders. B3LYP then relaxes it again on a coarser k-mesh, and its energy is corrected to the usual mesh by the change that r²SCAN shows between the two. In HSE06, where we tested it, that leaves an error of about 2 meV per atom in an insulator, and up to 20 in a metal. Where both functionals give a crystal no moments and a gap of over 0.15 eV, and r²SCAN shows that the coarser mesh displaces its structure, that is corrected in the same way."}, "values": {"volume_Å3_per_atom": 26.53, "density_g_per_cm3": 7.26, "formation_energy_eV_per_atom": -1.721, "band_gap_eV": 0.2, "least_direct_gap_eV": 1.21, "magnetic_order": "antiferromagnetic", "net_spin_moment_μB_per_formula_unit": 0.0, "largest_atomic_spin_moment_μB": 7.03}, "structure": {"cell": {"a": 5.965}, "sites": [["Gd", "4a", 0, 0, 0], ["As", "4b", 0.5, 0.5, 0.5]], "relaxed_in": "B3LYP", "starting_structure": "a measured one from the Crystallography Open Database", "before_relaxation": {"space_group": "Fm-3m", "cell": {"a": 5.854}, "sites": [["Gd", "4a", 0, 0, 0], ["As", "4b", 0.5, 0.5, 0.5]]}}, "measured": ["Measured at an unlisted temperature: a = 5.854 Å (Wyckoff, Crystal Structures, volume 1, 1963; COD 9008637). The relaxed volume is 5.8% larger."], "notes_on_the_results": {"notes": ["Relaxed GdAs: space group Fm-3m, 2 atoms in the primitive cell, 26.53 Å³ per atom, 7.26 g/cm³", "Neighbours: Gd has 6 As at 2.98 Å [GdAs₆ octahedron]. As has 6 Gd at 2.98 Å.", "Formation energy: −1.721 eV per atom, from ferromagnetic hcp Gd (space group P6_3/mmc) and grey As (space group R-3m).", "Magnetism: antiferromagnetic, with no net moment. Spins are opposed in half of the Gd–Gd pairs at 4.22 Å and in all at 5.97 Å. The spins form alternating (111) layers, 3.4 Å apart. The moments within atomic spheres, whose radii are about 0.4 of each atom's shortest bond and so grow with it, are Gd ±7.03 μB. r²SCAN searched the magnetic orders from four collinear starts, and its best with opposed spins was then relaxed in B3LYP, as were parallel spins. In B3LYP it lies 0.4 meV per Gd below them, give or take 40 on these k-meshes, which is too little to rank them. So that difference isn't given as the energy between orders. In r²SCAN itself, the best order with opposed spins lies 4.0 meV per Gd below parallel spins.", "r²SCAN had relaxed the crystal to 25.51 Å³ per atom.", "Band gap (B3LYP): 0.20 eV, indirect. The least direct gap is 1.21 eV. That is in the zone of the magnetic cell, which is twice as large as the crystal's primitive cell and folds its bands. On this structure r²SCAN has no gap."]}, "run_times": {"this_calculation": ["r²SCAN single point, 10 runs (spin-polarised): from 3 s (2 atoms, 6×6×6 k-mesh) to 11 s (2 atoms, 16×16×16 k-mesh) on 4 vCPUs (AMD EPYC), summing to 69 s.", "r²SCAN single point (4 atoms, 2,048 k-points, spin-polarised): 12 s on 16 vCPUs (Intel Xeon).", "r²SCAN relaxation, 2 runs (2 atoms, spin-polarised): 7 s (12×12×12 k-mesh, 4 steps) and 9 s (16×16×16 k-mesh, 2 steps) on 4 vCPUs (AMD EPYC).", "r²SCAN relaxation (4 atoms, 2,048 k-points, spin-polarised, 4 steps): 22 s on 16 vCPUs (AMD EPYC).", "B3LYP single point, 5 runs (spin-polarised): from 48 s (2 atoms, 10×10×10 k-mesh) to 6.0 min (4 atoms, 500 k-points) on 16 vCPUs, summing to 13 min.", "PBEsol+U single point, 6 runs (spin-polarised): from 2 s (4 atoms, 36 k-points) to 4 s (2 atoms, 4×4×4 k-mesh) on 4 vCPUs (AMD EPYC), summing to 21 s.", "PBEsol+U search for the lowest filling of the orbitals, 3 runs (spin-polarised, light settings): from 2 s (4 atoms, 36 k-points) to 3 s (2 atoms, 4×4×4 k-mesh) on 4 vCPUs (AMD EPYC), summing to 8 s.", "B3LYP relaxation (4 atoms, 500 k-points, spin-polarised, 5 steps): 1.9 min on 16 vCPUs (AMD EPYC).", "B3LYP relaxation (2 atoms, 10×10×10 k-mesh, spin-polarised, 4 steps): 3.5 min on 16 vCPUs (AMD EPYC).", "r²SCAN single point with band energies, 3 runs (4 atoms, 2,048 k-points, spin-polarised): from 7 s (bands at 8 k-points) to 13 s (bands at 663 k-points) on 16 vCPUs (AMD EPYC), summing to 31 s.", "B3LYP single point (4 atoms, 196 k-points, spin-polarised): 22 s on 16 vCPUs (AMD EPYC).", "B3LYP single point with band energies (4 atoms, 196 k-points, bands at 1 k-point, spin-polarised): 40 s on 16 vCPUs (AMD EPYC).", "B3LYP single point with band energies (4 atoms, 196 k-points, bands at 1 k-point, spin-polarised): 43 s on 16 vCPUs (AMD EPYC).", "Together these used 5.8 vCPU-hours."]}}